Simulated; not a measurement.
{"formula": "Sc2Pd4CuSn", "space_group": "R-3m", "property": "Bader charges", "method": {"name": "r²SCAN, with Bader's analysis of the density", "program": "our DFT code", "known_error": "In our tests on over 100 crystals, our DFT code's and VASP's mean charges of an element differed by 0.01 e in the median, and by about 0.3 e at most, in perchlorates, where our DFT code's match a calculation with all the electrons."}, "notes": ["Sites are numbered by element in the order of the structure's list, and are given only where an element's atoms differ by 0.05 e or more.", "A Bader charge is not an oxidation state: in a salt it's usually smaller, and in an alloy it also counts how the atoms share the space.", "Our own script averages the atoms' charges, and gives any maximum of the density on a bond between two like atoms of a non-metal or metalloid to those atoms.", "Electrons between the atoms, as in an electride, count as an atom's unless the density has a maximum there.", "The values leave out spin–orbit coupling."], "structure": {"cell": {"a": 4.514, "c": 22.315}, "sites": [["Sc", "6c", 0, 0, 0.254], ["Pd", "6c", 0, 0, 0.1215], ["Pd", "6c", 0, 0, 0.3729], ["Cu", "3a", 0, 0, 0], ["Sn", "3b", 0, 0, 0.5]], "relaxed_in": "r²SCAN", "starting_structure": "a calculated one from the Alexandria database"}, "values": {"mean_charges_e": {"Sc": 1.65, "Pd": -0.87, "Cu": -0.03, "Sn": 0.2}, "charges_of_unlike_sites_e": {"Pd1": -0.89, "Pd2": -0.84}, "mean_basin_volumes_Å3": {"Sc": 10.1, "Pd": 19.6, "Cu": 13.6, "Sn": 18.8}}, "ground_state": {"method": "r²SCAN", "program": "our DFT code", "energy_above_hull_meV_per_atom": 54, "magnetic_order": "none"}, "run_times": {"this_property": ["Our DFT code, r²SCAN single point with Bader charges (8 atoms, 864 k-points): 17 s on 4 vCPUs (AMD EPYC)."]}}